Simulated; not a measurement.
{"formula": "Mg8Pd2In3", "space_group": "Cmmm", "property": "relaxed structure and formation energy", "method": {"name": "r²SCAN", "program": "dft", "known_error": "On alloys and other crystals with few anions or none in our tests, it missed measured formation enthalpies by 0.05 eV per atom and volumes by 1.5% on average. Its competing phases and elements may have used any of our builds. Put on one zero, their energies agreed within 0.13 meV per atom in nine of ten, but about one magnetic run in fifty ended in another state."}, "notes": ["A learned potential took the relaxation's first steps, and DFT finished it. No distortion of lower symmetry was looked for, except any that an order of spins or orbitals brings, so the crystal may be unstable against one.", "The hull is built from a list of measured and predicted phases of these elements, in the same method. Most of those were relaxed by a learned potential and then loosely by DFT, which in a few left the potential's cell as it was.", "In our tests the cohesive energies of 22 transition metals missed by 0.4 eV per atom on average, and a compound carries its elements' errors in proportion.", "The states at the Fermi level are averaged over about 0.1 eV.", "A label such as Mg1 counts that element's sites, in the structure's order.", "The formation energy is relative to hcp Mg, fcc Pd (ferromagnetic in r²SCAN, unlike the real metal; the moments lower that metal by about 10 meV per Pd atom) and tetragonal In.", "Our list of phases has no other structure of this formula, so none was compared."], "structure": {"cell": {"a": 8.528, "b": 14.157, "c": 4.74}, "sites": [["Mg", "4i", 0, 0.1786, 0], ["Mg", "4i", 0, 0.3781, 0], ["Mg", "8q", 0.2166, 0.1405, 0.5], ["Pd", "4j", 0, 0.2811, 0.5], ["In", "2c", 0.5, 0, 0.5], ["In", "4g", 0.1893, 0, 0]], "relaxed_in": "r²SCAN", "before_relaxation": {"source": "a calculated one from the Alexandria database", "space_group": "Cmmm", "cell": {"a": 8.631, "b": 14.328, "c": 4.732}, "sites": [["Mg", "4i", 0, 0.1786, 0], ["Mg", "4i", 0, 0.3774, 0], ["Mg", "8q", 0.2168, 0.1415, 0.5], ["Pd", "4j", 0, 0.2809, 0.5], ["In", "2c", 0.5, 0, 0.5], ["In", "4g", 0.1891, 0, 0]]}}, "values": {"formation_energy_eV_per_atom": -0.267, "energy_above_hull_meV_per_atom": 71, "cohesive_energy_eV_per_atom": 2.5, "band_gap_eV": 0.0, "states_at_fermi_level_per_eV_per_atom": 0.34, "unenhanced_sommerfeld_coefficient_mJ_per_K2_per_mol_of_atoms": 0.8, "density_g_per_cm3": 4.36, "volume_Å3_per_atom": 22.01, "magnetic_order": "none", "dimensions_of_bonding": 3, "is_polar": false, "nearest_neighbours_Å": {"Mg–Pd": 2.66, "Mg–In": 2.93}, "neighbours": {"Mg1": "2 Pd at 2.78 Å, 5 Mg (1 at 2.83 and 4 at 3.05 Å) and 2 In at 3.00 Å", "Mg2": "2 Pd at 2.74 Å, 6 Mg (1 at 2.83, 4 at 3.40 and 1 at 3.45 Å) and 4 In (2 at 2.93 and 2 at 3.16 Å)", "Mg3": "2 Pd at 2.66 and 2.72 Å (108° apart), 5 Mg (2 at 3.05, 1 at 3.15 and 2 at 3.40 Å) and 3 In (2 at 3.10 and 1 at 3.13 Å)", "Pd": "8 Mg at 2.66 to 2.78 Å and 1 In at 3.10 Å", "In1": "8 Mg (4 at 2.93 and 4 at 3.13 Å), 2 Pd at 3.10 Å and 4 In at 3.55 Å", "In2": "8 Mg (2 at 3.00, 4 at 3.10 and 2 at 3.16 Å) and 3 In (1 at 3.23 and 2 at 3.55 Å)"}, "lowest_mixture_of_other_formulas": [{"formula": "Mg6PdIn2", "space_group": "P-62m", "share_of_atoms": 0.692, "formation_energy_eV_per_atom": -0.283, "structure_is_from": "OQMD"}, {"formula": "Mg2PdIn", "space_group": "P4/mmm", "share_of_atoms": 0.308, "formation_energy_eV_per_atom": -0.461, "structure_is_from": "Alexandria"}], "energy_above_that_mixture_meV_per_atom": 71}, "notes_on_the_results": {"notes": ["No moments survive from a start with parallel spins."]}, "run_times": {"relaxation_and_ground_state": ["The learned potential PET-MAD, first guess at the structure, which DFT may not use (13 atoms): 15 s on 4 vCPUs (AMD EPYC).", "r²SCAN single point, 3 runs (13 atoms): from 16 s (120 k-points, light settings) to 25 s (120 k-points, spin-polarised, light settings) on 4 vCPUs (Intel Xeon), summing to 65 s.", "r²SCAN single point (13 atoms, 324 k-points): 33 s on 16 vCPUs (Intel Xeon).", "r²SCAN relaxation (13 atoms, 144 k-points, 5 steps): 17 s on 16 vCPUs (Intel Xeon).", "r²SCAN single point with band energies (13 atoms, 144 k-points, bands at 139 k-points): 8 s on 16 vCPUs (AMD EPYC).", "Together these used 21 vCPU-minutes."]}}